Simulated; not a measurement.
{"title": "A matched pair for the selective deposition of TaN: TaCl₅, with BuSH as the inhibitor, on Mo(110) and on SiO₂", "precursor": "TaCl₅ [tantalum pentachloride]", "inhibitor": "BuSH [butanethiol]", "series": ["Selective deposition: TaCl₅ [tantalum pentachloride], after BuSH [butanethiol], on two surfaces. The first is each member in turn, and the second is amorphous SiO₂ with 4.1 OH per nm²", "Selective deposition: each precursor, after BuSH [butanethiol], on two surfaces. The first is bare Mo(110), and the second is amorphous SiO₂ with 4.1 OH per nm²"], "method": "Plane-wave PAW DFT, on periodic slabs. Learned potentials quenched any glass and proposed the poses and paths, and r²SCAN+rVV10 refined the lowest, so it gives the structures, bond lengths and charges. The other functionals' energies are single points on those structures, with hybrids only where the slab has a gap. A lower pose or path may exist, and only a few sorts of first reaction were searched. On a layer those were up to three sorts at what is left of the surface, and one attack on the inhibitor.", "known_errors": "Such calculations failed our test of whether they predict a measured selectivity. A kinetic rule, which we fixed beforehand, turned their energies into a call of growth on one surface, on the other, or with no selectivity. It was right for 22 of 50 published cases (44%), where always saying “no selectivity” is right for 25. Of the 25 selective cases it got 6 and had 3 backwards, and it called 9 of the other 25 selective. Where all the functionals agreed it was right for 19 of 38. On 24 further cases it got 11, as does that same guess. This tests the slabs, the energies and that rule together, and says nothing of any one energy's accuracy. The simpler comparisons of rates that are given here weren't tested themselves, and neither they nor the methods' agreement should be read as a forecast of whether or where a film grows. Each surface is one small, ideal patch, which is taken to stay as it is. A rate is that of the most reactive site that was found, however scarce, so a face with few such sites can seem as reactive as one with many. Steps, grain boundaries, dirt, later reactions, the precursor's decomposition in the gas and the growth of nuclei are left out, so a ratio of first steps' rates isn't a film's selectivity. This method's transition states missed our check against measurements: r²SCAN+rVV10 put 18 of 19, mostly of small molecules on silicon and metals, lower against the gas than experiments do, and was off by 0.38 eV on average (76% of their mean size, or 3.7 decades in a rate at 250 °C), and rev-vdW-DF2 by 0.30 eV (59%). A second check judged r²SCAN+rVV10's mean errors by pass marks that we fixed beforehand. Its measurements are mostly of small molecules, and its desorptions mostly of weakly bound ones, near 200 K. The 55 free-energy barriers to desorption from metals were 22% off, mostly too high, which passes, but is no better than guessing one value for all (rev-vdW-DF2 was 30% off, mostly too low, and misses). Without Au and Ag r²SCAN+rVV10's error is 32%, which would miss. The 31 on bare oxides and graphite were 18% off, which passes (rev-vdW-DF2 was 29% off, and misses). The 20 prefactors of desorption were 1.5 decades off, mostly too high, which only just passes, but is no better than guessing one value for all. The 16 free-energy barriers to a first reaction on metals were 26% off, mostly too low, which misses (rev-vdW-DF2 was 26% off, mostly too low, and misses). The 14 free-energy barriers to a layer's decomposition on metals were 51% off, mostly too high, which misses, and is no better than guessing one value for all (rev-vdW-DF2 was 50% off, and misses). The worst was four times too high, in a perfect layer that left its fragments no free site, and 3 more layers gave no value. The 10 chances that a precursor reacts at a collision were 4.2 decades off, too high in 8, which misses, and is no better than guessing one value for all (rev-vdW-DF2 was 4.0 decades off, too high in 8, and misses). About half of those references are our estimates from the dose that saturates a face, whereas the calculation is for its best site. The 12 chances that H₂ or CH₄ reacts at a collision with a metal were 1.6 decades off, too high in 12, which passes (rev-vdW-DF2 was 1.0 decades off, too high in 10, and passes). The 43 full layers' densities were 27% off, which misses. On metals the outcome was right for 42 of 43 molecules that react on heating, and 18 of 27 that leave whole, which misses. Another 5 of its slowest cases hadn't ended. No rate was checked for a precursor of Mo, Ru or Hf, on a native oxide, or for any precursor on a layer. The SiO₂ slab isn't in its lowest form. The values here count from the slab as it was prepared, unless they say otherwise.", "definitions": "Energies are electronic ones, in eV, with no zero-point term. A binding energy, a top and a reaction energy count from the surface and the molecule apart, and are negative where they lie lower. A reaction's top is its highest saddle, or what stands in for one, and its products may lie higher still. Its barrier is that top above the whole molecule's bound state, as it's given. No barrier was searched between that state and the gas or a path's start, so the desorption barrier is taken as the binding's size. A reaction's values are those of the site where its path was followed, and its product may lie lower at another. A table of the fastest reaction's rates takes each method's own fastest at each temperature. But on a layer each reaction's way in from the gas was followed too, and gives the top where it's the harder step. A layer's loss counts from the intact layer, with any co-reactant apart. It's that of one of the better-held molecules, so a weaker one may go sooner, and the last ones later. A method that has no value for it is given r²SCAN+rVV10's in the fates. Those and the uptakes are a freshly dosed layer's, before any co-reactant. A star marks what is bound to the surface, and ·H a molecule or ligand that has taken up a hydrogen.", "rates": {"about": "Rates are by transition-state theory, from each named method's energies on r²SCAN+rVV10's structures, with a value for each temperature. The spread is the range of the methods' logarithms. rev-vdW-DF2 and optB88-vdW are close kin, so their agreement shows little. Gases are ideal, with their translation, rigid rotation, symmetry number and spin. Calculated vibrations are r²SCAN+rVV10's harmonic ones, of the whole molecule and of the surface's light atoms that it engages. A small imaginary one counts as real, and any under 50 cm⁻¹ is raised to that. Vibrations from the clean face are r²SCAN+rVV10's harmonic ones for the same sort of state without the inhibitor, so they leave out any entropy that crowding takes. Estimated vibrations come from a rule of ours, which turns a gas's rigid motions into soft vibrations and is fitted to calculated ones, so their prefactors are only typical ones. On 919 calculated states, most of them outside that fit, it misses the free energy's thermal part by 12% on average (about 13-fold in a rate at 280 °C), and by far more with bulky ligands, so it's shifted to match a like calculated state where there is one. Every site is taken to cover 0.2 nm², to match the calculated one, to ignore its neighbours and to trap each molecule that strikes it while it's empty. Desorption follows from that by detailed balance. “At once” marks a constant over kT/h, about 10¹³ s⁻¹, where this theory fails and no spread is given. A reaction's rate is how fast an unreacted site is converted for good, if that were its only reaction. A product can fall back until its by-product leaves, or until a further step uses it up, which is assumed to take a second. Only the time that a site spends unreacted is counted, so a rate can exceed that step's. A reaction with no barrier, whose product lies below the bound molecule, is taken straight from the gas, with no wait as that molecule, so its rate is an upper limit. A layer's group that leaves as a molecule counts as lost only once it's in the gas. An H atom that splits off an arriving molecule on a metal is assumed not to return. The rate includes the wait for a molecule, so it can't exceed the collisions, and methods that all reach that limit may still differ on the barrier. Tunnelling, other conformers and a weakly bound molecule's free gliding are left out, so the spread isn't the whole error. These are single steps on an ideal face, and not rates of growth.", "celsius": [250, 400, 550], "pressures_Pa": {"precursor": 10, "inhibitor": 100}}, "surfaces": {"Mo(110)": {"is": "bare Mo(110)", "work_function_eV": {"r²SCAN+rVV10": 4.74}}, "SiO₂": {"is": "amorphous SiO₂ with 4.1 OH per nm²", "note": "This is one patch of 1.5 nm² of one glass, whose sites differ from each other and from other patches'. It has strained small rings, and hollows about 5 Å deep.", "slab's_band_edges_from_the_vacuum_eV": {"r²SCAN+rVV10": {"highest_filled": -8.15, "lowest_empty": -1.93}, "HSE06-D3(BJ)": {"highest_filled": -9.09, "lowest_empty": -1.75}}}}, "precursor_on_the_clean_surfaces": {"Mo(110)": {"cell": "1.12 nm², 64 atoms before the gas, 3×3 k-points and 510 eV", "whole_molecule": {"held_by": "4 bonds between its Ta and the face's Mo and 6 bonds between its Cl and the face's Mo", "shortest_distances_Å": {"its Ta to the face's Mo": 2.76, "its Cl to the face's Mo": 2.46}, "its_most_stretched_bond": "Ta–Cl, by 13%", "bader_charge_of_the_bound_molecule_e": -1.38, "binding_energy_eV": {"r²SCAN+rVV10": -4.76, "rev-vdW-DF2": -4.31, "optB88-vdW": -4.23, "spread": "0.53 eV (11%)"}, "vibrations": "calculated", "desorption": {"log10_prefactor_per_second_at_400_C": 17.1, "log10_rate_constant_per_second": {"r²SCAN+rVV10": [-27.5, -17.5, -11.2], "rev-vdW-DF2": [-23.1, -14.1, -8.5], "optB88-vdW": [-22.4, -13.5, -8.0], "spread": [5.1, 4.0, 3.2]}}}, "fastest_reaction_by_r²SCAN+rVV10_at_400_C": {"equation": "TaCl₅ → TaCl₂* + Cl* + Cl* + Cl*, in which further bonds part too", "doubts": ["Some of these results are doubtful; see the notes after them."], "sort": "scission of its Ta–Cl bond", "bader_charge_of_the_gas's_atoms_at_its_end_e": -2.15, "reaction_energy_eV": {"r²SCAN+rVV10": -5.53, "rev-vdW-DF2": -5.03, "optB88-vdW": -4.92, "spread": "0.61 eV (11%)"}, "vibrations": "calculated", "notes_on_the_results": {"doubts": ["No barrier was found on the path to its product, so its rate is an upper limit.", "Its path starts from a shallow minimum 0.32 eV above the bound molecule in r²SCAN+rVV10, so a molecule that has settled needs at least that much.", "In its product's settled form a further bond (Ta–Cl) is 37% longer than in the gas, and so has all but parted.", "Bonds other than its own changed too, and the energies include that.", "Its reaction energy is that of a lower form of the product, to which no way was calculated."]}}}, "SiO₂": {"whole_molecule": {"held_by": "1 bond between its Ta and the face's O and 1 hydrogen bond between its Cl and the face's H", "shortest_distances_Å": {"its Ta to the face's O": 2.24, "its Cl to the face's H": 2.37}, "its_most_stretched_bond": "Ta–Cl, by 4%", "bader_charge_of_the_bound_molecule_e": -0.05, "binding_energy_eV": {"r²SCAN+rVV10": -1.22, "rev-vdW-DF2": -1.0, "optB88-vdW": -1.18, "HSE06-D3(BJ)": -1.23, "ωB97M-V": -1.25, "spread": "0.25 eV (20%)"}, "vibrations": "calculated", "desorption": {"log10_prefactor_per_second_at_400_C": 17.4, "log10_rate_constant_per_second": {"r²SCAN+rVV10": [6.8, 9.2, 10.6], "rev-vdW-DF2": [8.9, 10.8, 12.0], "optB88-vdW": [7.2, 9.5, 10.9], "HSE06-D3(BJ)": [6.7, 10.6], "ωB97M-V": [6.5, 9.0, 10.5]}}}, "fastest_reaction_by_r²SCAN+rVV10_at_400_C": {"equation": "O–H* + TaCl₅ → O–TaCl₄* + HCl", "doubts": ["Some of these results are doubtful; see the notes after them."], "sort": "exchange of its Cl with the face's O–H", "lengths_at_its_top_Å": {"O–H, parting": 2.29, "Ta–O, forming": 1.92}, "reaction_energy_with_the_by_product_in_the_gas_eV": {"r²SCAN+rVV10": -0.92, "rev-vdW-DF2": -0.73, "optB88-vdW": -0.89, "HSE06-D3(BJ)": -0.94, "ωB97M-V": -1.03, "spread": "0.30 eV (33%)"}, "desorption_barrier_of_the_by_product_eV": {"r²SCAN+rVV10": 0.22, "rev-vdW-DF2": 0.19, "optB88-vdW": 0.23, "HSE06-D3(BJ)": 0.23, "ωB97M-V": 0.19, "spread": "0.04 eV (18%)"}, "vibrations": "calculated", "log10_prefactor_per_second_at_400_C": 15.1, "notes_on_the_results": {"doubts": ["Another proposed path, which might be lower, came to nothing in DFT.", "Its saddle is very loose, or another motion's."]}}}}, "inhibitor_on_the_clean_surfaces": {"Mo(110)": {"cell": "1.12 nm², 64 atoms before the gas, 3×3 k-points and 510 eV", "whole_molecule": {"held_by": "2 bonds between its S and the face's Mo", "shortest_distances_Å": {"its S to the face's Mo": 2.42}, "bader_charge_of_the_bound_molecule_e": -0.24, "binding_energy_eV": {"r²SCAN+rVV10": -2.05, "rev-vdW-DF2": -1.85, "optB88-vdW": -1.84, "spread": "0.21 eV (10%)"}, "vibrations": "calculated", "desorption": {"log10_prefactor_per_second_at_400_C": 17.8, "log10_rate_constant_per_second": {"r²SCAN+rVV10": [-0.9, 3.3, 5.9], "rev-vdW-DF2": [1.0, 4.8, 7.1], "optB88-vdW": [1.1, 4.9, 7.2], "spread": [2.0, 1.6, 1.3]}}}, "fastest_reaction_by_r²SCAN+rVV10_at_400_C": {"equation": "BuSH → C₄H₉S* + H*", "sort": "a reaction in which its S–H bond parts", "lengths_at_its_top_Å": {"S–H, parting": 1.41}, "bader_charge_of_the_gas's_atoms_at_its_end_e": -1.1, "vibrations": "calculated and estimated", "log10_prefactor_per_second_at_400_C": 12.4}, "other_reactions": [{"equation": "BuSH → SBu* + H*, by S–H scission"}, {"equation": "BuSH → C₄H₉S* + H*, by C–H scission"}]}, "SiO₂": {"whole_molecule": {"held_by": "2 hydrogen bonds between its S and the face's H", "shortest_distances_Å": {"its S to the face's H": 2.17}, "bader_charge_of_the_bound_molecule_e": 0.09, "binding_energy_eV": {"r²SCAN+rVV10": -0.94, "rev-vdW-DF2": -0.9, "optB88-vdW": -1.14, "HSE06-D3(BJ)": -1.03, "ωB97M-V": -0.94, "spread": "0.24 eV (26%)"}, "vibrations": "calculated", "desorption": {"log10_prefactor_per_second_at_400_C": 17.2, "log10_rate_constant_per_second": {"r²SCAN+rVV10": [9.5, 11.2, 12.3], "rev-vdW-DF2": [9.9, 11.6, 12.6], "optB88-vdW": [7.5, 9.7], "HSE06-D3(BJ)": [8.6, 10.6, 11.8], "ωB97M-V": [9.5, 11.3, 12.3]}}}, "fastest_reaction_by_r²SCAN+rVV10_at_400_C": {"equation": "OH* + BuSH → SBu* + H₂O", "sort": "condensation of its S–H with the face's O–H group", "lengths_at_its_top_Å": {"S–H, parting": 1.68, "Si–O, parting": 1.74, "H–O, forming": 1.16, "Si–S, forming": 2.47}, "desorption_barrier_of_the_by_product_eV": {"r²SCAN+rVV10": 0.2, "rev-vdW-DF2": 0.06, "optB88-vdW": 0.13, "HSE06-D3(BJ)": 0.06, "ωB97M-V": 0.17, "spread": "0.14 eV (70%)"}, "vibrations": "calculated", "log10_prefactor_per_second_at_400_C": 11.9}, "other_reactions": [{"equation": "BuSH → SBu* + H*, by S–H scission, opening one of the face's Si–O bonds", "notes_on_the_results": {"doubts": ["At 400 °C its product mostly falls back.", "A path with a saddle 0.12 eV lower was passed over, for its poorer product or its other stages."]}}]}}, "inhibitor_layers": {"Mo(110)": {"form": "a layer of C₄H₉S from BuSH, held by S–Mo bonds (BuSH → C₄H₉S* + ½ H₂)", "molecules_in_the_cell": 9, "molecules_per_nm2": 5.9, "height_Å": 7.8, "bonds_to_the_face": {"S–Mo": {"for_each_molecule": 3.0, "mean_Å": 2.52}}, "share_of_the_face_hidden_from_above": 1.0, "widest_opening_from_above_Å": 0.0, "widest_opening_with_one_missing_Å": 0.5, "energy_of_adding_the_first_eV": {"r²SCAN+rVV10": -3.02, "rev-vdW-DF2": -2.81, "optB88-vdW": -2.8, "spread": "0.22 eV (7%)"}, "loss_by_heat": {"equation": "C₄H₉S* → C₄H₉* + S*", "doubts": ["Some of these results are doubtful; see the notes after them."], "reaction_energy_eV": {"r²SCAN+rVV10": -0.21, "rev-vdW-DF2": -0.24, "optB88-vdW": -0.14, "spread": "0.10 eV (48%)"}, "vibrations": "calculated and estimated", "notes_on_the_results": {"doubts": ["By r²SCAN+rVV10 at 400 °C its product mostly falls back, so its rate of crossing is an upper limit on its decomposing by this path.", "In C₄H₉S* → C₄H₉* + S* nothing was followed to the gas. Its products were reached by no joined path, and may still lie far above their lowest places. So the molecule may decompose nearly as fast as it crosses that top.", "Its reaction energy is that of a lower form of the product, to which no way was calculated.", "The layer is crowded, in that its weakest molecule gains 0.7 eV less than a lone one in r²SCAN+rVV10. Any one molecule's loss can relieve that, so a fast loss may only thin the layer."]}}}, "SiO₂": {"form": "a layer of C₄H₉S from BuSH, held by S–Si bonds, in place of some of the face's OH (BuSH + OH* → C₄H₉S* + H₂O)", "molecules_in_the_cell": 5, "molecules_per_nm2": 3.4, "bonds_to_the_face": {"S–Si": {"for_each_molecule": 1.0, "mean_Å": 2.11}}, "share_of_the_face_hidden_from_above": 0.94, "widest_opening_from_above_Å": 1.6, "widest_opening_with_one_missing_Å": 2.4, "face's_protons_left_in_the_cell": {"O–H": 1}, "energy_of_adding_the_first_eV": {"r²SCAN+rVV10": 0.24, "rev-vdW-DF2": 0.19, "optB88-vdW": 0.06, "HSE06-D3(BJ)": 0.06, "ωB97M-V": 0.2, "spread": "0.18 eV (75%)"}, "notes_on_the_results": {"doubts": ["By r²SCAN+rVV10 this form wouldn't be taken up in 100 s at 100 Pa and then stay for a second, between 100 and 300 °C, so the layer may not form.", "At 200 °C, with the inhibitor at 100 Pa and what it gives off at 0.1 Pa, this layer's free energy is about 1.7 eV a cell above that of the clean face, by r²SCAN+rVV10 and a lone molecule's thermal terms. So it would fill only with more of the inhibitor, or less of that gas."]}}}, "precursor_on_a_full_layer": {"Mo(110)": {"note": "These take the layer as given, though r²SCAN+rVV10 doesn't show it to stay at 250 or 400 or 550 °C.", "cell": "1.54 nm², with 214 atoms in the slab and its layer, 2×2 k-points and a cutoff of 510 eV", "whole_molecule": {"held_by": "no bond or hydrogen bond, going by distances", "shortest_distances_Å": {"its Ta to an inhibitor's H": 2.65}, "height_of_its_Ta_above_the_undisturbed_layer's_highest_heavy_atom_Å": 3.0, "bader_charge_of_the_bound_molecule_e": -0.39, "binding_energy_eV": {"r²SCAN+rVV10": -0.79, "rev-vdW-DF2": -0.64, "optB88-vdW": -0.83, "spread": "0.19 eV (24%)"}, "vibrations": "estimated", "desorption": {"log10_prefactor_per_second_at_400_C": 16.7, "log10_rate_constant_per_second": {"r²SCAN+rVV10": [10.4, 11.8, 12.7], "rev-vdW-DF2": [11.9, 13.0, "at once"], "optB88-vdW": [10.1, 11.6, 12.5], "spread": [1.8, 1.4, null]}}}}, "SiO₂": "It wasn't calculated, since this layer isn't shown to stay at any of these temperatures, by any of the methods."}, "precursor_on_a_layer_with_one_molecule_missing": {"Mo(110)": {"note": "These take the layer as given, though r²SCAN+rVV10 doesn't show it to stay at 250 or 400 or 550 °C.", "cell": "1.54 nm², with 200 atoms in the slab and its layer, 2×2 k-points and a cutoff of 510 eV", "doubts": ["Some of these results are doubtful; see the notes after them."], "whole_molecule": {"held_by": "the charge that it has traded with the surface, with no bond or hydrogen bond, going by distances", "shortest_distances_Å": {"its Ta to an inhibitor's H": 2.68}, "height_of_its_Ta_above_the_undisturbed_layer's_highest_heavy_atom_Å": 2.6, "bader_charge_of_the_bound_molecule_e": -0.44, "binding_energy_eV": {"r²SCAN+rVV10": -0.76, "rev-vdW-DF2": -0.63, "optB88-vdW": -0.84, "spread": "0.21 eV (28%)"}, "vibrations": "estimated", "desorption": {"log10_prefactor_per_second_at_400_C": 16.7, "log10_rate_constant_per_second": {"r²SCAN+rVV10": [10.7, 12.1, 12.9], "rev-vdW-DF2": [12.0, 13.0, "at once"], "optB88-vdW": [9.9, 11.5, 12.4], "spread": [2.1, 1.5, null]}}}, "notes_on_the_results": {"doubts": ["The bound precursor is partly or wholly an ion, with no bond to the face or the layer. Such ions repel, so this binding holds only for about one to a cell, and doesn't show that they would fill the sites. No hybrid checked that transfer of charge, which semilocal functionals tend to overstate."]}}, "SiO₂": "It wasn't calculated, since this layer isn't shown to stay at any of these temperatures, by any of the methods."}, "comparison": {"about": "These are calculated steps on ideal slabs, and no forecast of whether or where a film grows, even where the methods agree. A rule that we built on such steps called 22 of 50 published cases of selective deposition rightly (44%), where always saying “no selectivity” gets 25. What follows comes from the same states as the rates above. The precursor's uptake is how often an empty site gains it for at least a second. Where the bound molecule stays that long, every collision is assumed to count, less any that a calculated saddle before that state turns back. Otherwise it's the collisions times the chance of its likeliest reaction that leaves its central atom there. It has a range where a product can fall back or carry that atom off, or where the whole molecule, if it ignored its neighbours, would fill most sites but leaves within a second, as the further step that uses that state up takes a second or no time. Where r²SCAN+rVV10 has a by-product leave within that second, its calculated exit is the further step, and gives no range. By our own criterion the inhibitor stays where a lone molecule takes the layer's form within 100 s at 100 Pa, and then can't return to the gas within a second. A form that loses an H to a metal, or an acidic one to a bare metallic nitride's N or a metal's adsorbed O (whose hop to the metal is assumed), stays instead unless it's over 0.2 eV uphill in free energy, with that H adsorbed or gone as H₂ at 0.1 Pa, and always where we lack the H's energy. The layer is then taken to be complete, unless heat removes one of its molecules, or takes one over the top of a scission on a metal (other than a β hydrogen's), within a second, which may only thin it, and the precursor then has no rate. Nor has it where a form that wouldn't last crosses such a top, or loses one of two fragments other than H, sooner than it returns to the gas. Otherwise, where no form stays the surface is taken to be clean, though a few molecules may still break there, and where only another form does, whose layer wasn't calculated, the precursor has no rate. A layer is full by our own cut-off on what a further molecule gains, and a missing molecule's site is as it was before the inhibitor came. Further bonds, cross-links and reactions of a molecule's leftover ligands are left out, and only a few sorts of loss were searched. A form that has given off a by-product is assumed not to return, though on a hydroxylated oxide it might, by taking a neighbouring OH's proton.", "the_inhibitor's_fate": {"Mo(110)": {"r²SCAN+rVV10": ["thins or decomposes", "thins or decomposes", "thins or decomposes"], "rev-vdW-DF2": ["thins or decomposes", "thins or decomposes", "thins or decomposes"], "optB88-vdW": ["thins or decomposes", "thins or decomposes", "thins or decomposes"]}, "SiO₂": {"r²SCAN+rVV10": ["reacts too slowly to stay", "reacts too slowly to stay", "reacts too slowly to stay"], "rev-vdW-DF2": ["reacts too slowly to stay", "reacts too slowly to stay", "reacts too slowly to stay"], "optB88-vdW": ["reacts too slowly to stay", "reacts too slowly to stay", "reacts too slowly to stay"], "HSE06-D3(BJ)": ["reacts too slowly to stay", "reacts too slowly to stay", "reacts too slowly to stay"], "ωB97M-V": ["reacts too slowly to stay", "reacts too slowly to stay", "reacts too slowly to stay"]}}, "log10_of_the_precursor's_uptake_on_Mo(110)_over_that_on_SiO₂": {"without the inhibitor": {"r²SCAN+rVV10": [0.0, 0.2, 0.4], "rev-vdW-DF2": [0.4, 0.8, 1.0], "optB88-vdW": [0.0, 0.1, 0.2], "spread": [0.4, 0.7, 0.8]}}, "at_400_C": {"without the inhibitor": "By r²SCAN+rVV10, on Mo(110) the precursor binds by 4.8 eV and stays, and is assumed to be taken up at every collision, which is an upper limit, as any barrier on its way in is left out. On SiO₂ the precursor is taken up by reacting (O–H* + TaCl₅ → O–TaCl₄* + HCl), at about 10^4 s⁻¹. Its calculated uptake is within tenfold on the two by all 3 methods. It's over 1 s⁻¹ on both by all 3 methods."}}, "run_times": {"about": "Measured hours of all the calculations that this pair draws on, most of which other records share. A card is a GPU.", "programs": ["dft", "dft", "PET-MAD-S 1.6.0", "simple-dftd3 1.7"], "r²SCAN+rVV10": {"core_hours": 1303.85}, "rev-vdW-DF2": {"core_hours": 227.43}, "optB88-vdW": {"core_hours": 248.62}, "HSE06-D3(BJ)": {"core_hours": 5.39, "card_hours": 0.09}, "ωB97M-V": {"core_hours": 13.38, "card_hours": 0.16}, "searches, and other runs": {"core_hours": 572.16, "card_hours": 0.24}}}